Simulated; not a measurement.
{"formula": "Hf2NbSe6", "space_group": "C2/m", "property": "relaxed structure and formation energy", "method": {"name": "r²SCAN+rVV10", "program": "dft", "known_error": "On layered crystals in our tests, it missed measured formation enthalpies by 0.08 eV per atom and volumes by 1.9% on average. Its competing phases and elements may have used any of our builds. Put on one zero, their energies agreed within 0.13 meV per atom in nine of ten, but about one magnetic run in fifty ended in another state."}, "notes": ["A learned potential took the relaxation's first steps, and DFT finished it. No distortion of lower symmetry was looked for, except any that an order of spins or orbitals brings, so the crystal may be unstable against one.", "The values with spin–orbit coupling rest on a further run, with no atom moved and the spins started along c. All the others leave it out.", "The hull is built from a list of measured and predicted phases of these elements, in the same method. Most of those were relaxed by a learned potential and then loosely by DFT, which in a few left the potential's cell as it was.", "In our tests the cohesive energies of 22 transition metals missed by 0.4 eV per atom on average, and a compound carries its elements' errors in proportion.", "The states at the Fermi level are averaged over about 0.1 eV.", "A label such as Se1 counts that element's sites, in the structure's order.", "The formation energy is relative to hcp Hf, bcc Nb and trigonal Se.", "Our list of phases has no other structure of this formula, so none was compared."], "caution": "Some of these results are doubtful; see the notes after them.", "values": {"formation_energy_eV_per_atom": -1.307, "energy_above_hull_meV_per_atom": 59, "cohesive_energy_eV_per_atom": 5.35, "band_gap_eV": 0.0, "states_at_fermi_level_per_eV_per_atom": 0.35, "unenhanced_sommerfeld_coefficient_mJ_per_K2_per_mol_of_atoms": 0.82, "density_g_per_cm3": 6.91, "volume_Å3_per_atom": 24.67, "magnetic_order": "antiferromagnetic", "kind_of_order_is_decided_in_this_method": false, "net_moment_μB_per_formula_unit": 0.0, "formation_energy_with_spin_orbit_eV_per_atom": -1.307, "band_gap_with_spin_orbit_eV": 0.0, "states_at_fermi_level_with_spin_orbit_per_eV_per_atom": 0.35, "dimensions_of_bonding": 2, "is_polar": false, "nearest_neighbours_Å": {"Nb–Se": 2.61, "Hf–Se": 2.65}, "neighbours": {"Hf": "6 Se (3 at 2.65, 2 at 2.66 and 1 at 2.68 Å) [HfSe₆ octahedron, angles 87 to 93°]", "Nb": "6 Se (2 at 2.61 and 4 at 2.63 Å) [NbSe₆ octahedron, angles 86 to 94°]", "Se1": "1 Nb at 2.61 Å and 2 Hf at 2.66 Å", "Se2": "3 Hf (2 at 2.65 and 1 at 2.68 Å)", "Se3": "2 Nb at 2.63 Å and 1 Hf at 2.65 Å"}, "shortest_distances_of_other_pairs_Å": {"Hf–Nb": 3.64, "Hf–Hf": 3.66, "Nb–Nb": 3.66}, "lowest_mixture_of_other_formulas": [{"formula": "HfSe2", "space_group": "P-3m1", "share_of_atoms": 0.667, "formation_energy_eV_per_atom": -1.545, "structure_is_from": "the Materials Project"}, {"formula": "NbSe2", "space_group": "P6_3/mmc", "share_of_atoms": 0.333, "formation_energy_eV_per_atom": -1.009, "structure_is_from": "the Materials Project"}], "energy_above_that_mixture_meV_per_atom": 59}, "structure": {"cell": {"a": 16.506, "b": 3.657, "c": 7.672, "beta": 106.51}, "sites": [["Hf", "4i", 0.3352, 0, 0.6693], ["Nb", "2a", 0, 0, 0], ["Se", "4i", 0.1648, 0, 0.0788], ["Se", "4i", 0.1661, 0, 0.5821], ["Se", "4i", 0.5025, 0, 0.7558]], "relaxed_in": "r²SCAN+rVV10", "before_relaxation": {"source": "a calculated one from the Alexandria database", "space_group": "C2/m", "cell": {"a": 17.335, "b": 3.666, "c": 8.082, "beta": 110.58}, "sites": [["Hf", "4i", 0.3349, 0, 0.6701], ["Nb", "2a", 0, 0, 0], ["Se", "4i", 0.1616, 0, 0.0866], ["Se", "4i", 0.1696, 0, 0.5738], ["Se", "4i", 0.499, 0, 0.764]]}}, "notes_on_the_results": {"notes": ["Through its 6 Se, Hf shares edges with 4 Hf and 2 Nb. Through its 6 Se, Nb shares edges with 4 Hf and 2 Nb.", "The strongest bonds, judged by their lengths, form layers, and the shortest contact between those is Se–Se at 3.80 Å.", "The magnetic order is undecided, since the lowest states are too close to rank with confidence. DFT often gives a metal weak moments that the real one lacks, so this one's may not be real."]}, "run_times": {"relaxation_and_ground_state": ["The learned potential PET-MAD, first guess at the structure, which DFT may not use (9 atoms): 9 s on 4 vCPUs (Intel Xeon).", "r²SCAN+rVV10 single point, 2 runs (9 atoms): 14 s (160 k-points, light settings) and 16 s (36 k-points, spin-polarised) on 4 vCPUs (AMD EPYC).", "r²SCAN+rVV10 single point, 13 runs (spin-polarised, light settings): from 8 s (9 atoms, 160 k-points) to 83 s (18 atoms, 80 k-points) on 16 vCPUs, summing to 6.3 min.", "r²SCAN+rVV10 relaxation, 9 runs (spin-polarised): from 37 s (9 atoms, 160 k-points, 8 steps) to 2.5 min (18 atoms, 96 k-points, 7 steps) on 16 vCPUs, summing to 13 min.", "r²SCAN+rVV10 single point (18 atoms, 80 k-points, spin-polarised, light settings): 1.8 min on 16 vCPUs (AMD EPYC).", "r²SCAN+rVV10 single point with band energies (18 atoms, 240 k-points, bands at 168 k-points, spin-polarised): 72 s on 16 vCPUs (AMD EPYC).", "r²SCAN+rVV10 single point with density of states (18 atoms, 54 k-points, 432-point k-mesh for the density of states, spin-polarised): 58 s on 16 vCPUs (AMD EPYC).", "r²SCAN+rVV10+SOC single point with density of states (18 atoms, 54 k-points, 432-point k-mesh for the density of states): 3.0 min on 16 vCPUs (AMD EPYC).", "Together these used 7.1 vCPU-hours."]}}